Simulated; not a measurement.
{"formula": "AcScWO6", "space_group": "P-31c", "property": "spin–orbit splittings at the band edges", "method": {"name": "r²SCAN with spin–orbit coupling", "program": "dft", "known_error": "In our tests on 11 semiconductors with no atom heavier than tellurium, r²SCAN's split-off energies were typically 5% under the measured ones (in Carrier and Wei, arXiv:cond-mat/0403409), while its gaps are usually too narrow, and its spin splittings have had only one test against measurement (Sakano et al., arXiv:1205.3005)."}, "notes": ["The bands, and so the gap, were made self-consistent with spin–orbit coupling, with no atom moved.", "The crystal has an inversion, which with time reversal keeps every level twofold, so no band's spins are split.", "The remaining notes are on the crystal's structure and ground state.", "In a wide-gap oxide of Ti, V, Nb, Ta, Mo or W, the gap in r²SCAN is typically 0 to 15% below the measured edge of absorption, by our tests.", "With spin–orbit coupling a gap in r²SCAN is usually too narrow, so it needn't be nearer the real one than the gap without."], "values": {"r²SCAN_gap_without_the_coupling_eV": 3.79, "r²SCAN_gap_with_the_coupling_eV": 3.64, "valence_top_at": "Γ", "conduction_bottom_at": "Γ", "valence_spin_splitting_meV": 0, "valence_spin_splitting_coefficient_α_eV_Å": 0, "conduction_spin_splitting_meV": 0, "conduction_spin_splitting_coefficient_α_eV_Å": 0}, "structure": {"cell": {"a": 5.343, "c": 10.571}, "sites": [["Sc", "2c", "1/3", "2/3", 0.25], ["Ac", "2b", 0, 0, 0], ["W", "2d", "2/3", "1/3", 0.25], ["O", "12i", 0.0234, 0.3877, 0.6464]], "relaxed_in": "r²SCAN", "starting_structure": "a calculated one from the Alexandria database"}, "ground_state": {"method": "r²SCAN", "program": "dft", "energy_above_hull_meV_per_atom": 34, "magnetic_order": "none"}, "notes_on_the_results": {"notes": ["Without the coupling, neither edge is a threefold level that lies clear of the other bands, so no split-off energy is given."]}, "run_times": {"this_property": ["r²SCAN+SOC single point with band energies (18 atoms, 48 k-points, with a search for the band edges over many further k-points): 84 s on 16 vCPUs (AMD EPYC)."]}}